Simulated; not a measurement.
{"formula": "Li4Be3(PO4)3Br", "space_group": "P-43n", "property": "band gap under pressure", "method": {"name": "r²SCAN, from cells of slightly less and more volume with the shape and atoms relaxed, at 0 K", "program": "dft", "known_error": "In our tests of r²SCAN on nine mostly stiff crystals without moments, the gap's dE/d ln V was on average 1.0 eV from the measured one and its dE/dP 7 meV per GPa, though a soft crystal's error per GPa can be many times that."}, "notes": ["The remaining notes are on the crystal's structure and ground state.", "The gap in r²SCAN is typically 20 to 30% too narrow, by our tests."], "structure": {"cell": {"a": 8.07}, "sites": [["Li", "8e", 0.1828, 0.1828, 0.1828], ["Be", "6c", 0.25, 0.5, 0], ["P", "6d", 0.25, 0, 0.5], ["O", "24i", 0.0814, 0.3639, 0.6444], ["Br", "2a", 0, 0, 0]], "relaxed_in": "r²SCAN", "starting_structure": "a calculated one from the Materials Project"}, "values": {"gap_slope_with_pressure_meV_per_GPa": 84.0, "gap_slope_with_log_volume_eV": -6.16, "least_direct_gap_slope_with_log_volume_eV": -6.16, "hydrostatic_bulk_modulus_GPa": 73.4}, "ground_state": {"method": "r²SCAN", "program": "dft", "energy_above_hull_meV_per_atom": 0, "band_gap_eV": 6.68, "magnetic_order": "none"}, "notes_on_the_results": {"notes": ["With 2% less and more volume (steps of 0.02 in ln V), and the shape and atoms relaxed, the pressure changes by +1.53 and −1.40 GPa, which is a bulk modulus of 73.4 GPa.", "The r²SCAN gap changes by +123 meV when squeezed and by −124 meV when stretched, so dE/d ln V is −6.16 eV and dE/dP is 84.0 meV per GPa.", "The gap stays direct, so the least direct gap has nearly the same slope."]}, "run_times": {"this_property": ["r²SCAN relaxation in a fixed cell, 3 runs (46 atoms, 5×5×5 k-mesh): from 28 s to 35 s (both of those: 4 steps) on 16 vCPUs (AMD EPYC), summing to 96 s.", "r²SCAN single point with band energies, 4 runs (46 atoms, 3×3×3 k-mesh): from 11 s to 16 s (both of those: bands at 16 k-points) on 16 vCPUs (AMD EPYC), summing to 51 s.", "Together these used 39 vCPU-minutes."]}}